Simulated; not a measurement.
{"formula": "Mg4TaPd5", "space_group": "P4/mmm", "property": "orbital make-up of the electronic states", "method": {"name": "r²SCAN, with Löwdin's projections of the states", "program": "our DFT code", "known_error": "In our tests on 61 crystals, our DFT code and VASP agreed within 0.05 eV on a centre and 1 point on a share nine times in ten, but another choice of orbitals often changes a share by 10 to 60% of itself, and typically moves a centre by 0.1 eV, or by 0.3 for an early metal's d and 0.7 for a metal's p."}, "notes": ["Our DFT code projects the states on free atoms' orbitals, made orthogonal by Löwdin's method, and our own script averages over energy, so counts and shares are approximate.", "A shell's centre is the mean energy of the middle 80% of its filled states, over all its element's atoms, and its marks are the means around their 10% and 90% points. Its count includes its share of the bonds, so a formally empty shell has one too.", "Energies are from the Fermi level, and states are counted down to −12 eV, or −17 for Ta 5d. A shell may have gaps between its marks, so its centre is a mean and needn't be a level. Weight in a distant band can pull a mark far out, and the centre too.", "Densities of states are of both spins, and are converged to about 5%, except beside narrow peaks and in dips. Those at the Fermi level are averaged over about 0.1 eV, so beside a steep edge they take in its tail.", "These states are calculated without spin–orbit coupling, which would split Ta 5d."], "caution": "Some of these results are doubtful; see the notes after them.", "values": {"filled_shells": {"Ta 5d": {"electrons_per_atom": 4.0, "centre_eV": -2.4, "lower_mark_eV": -5.2, "upper_mark_eV": -0.3}, "Pd 4d": {"electrons_per_atom": 9.5, "centre_eV": -3.45, "lower_mark_eV": -4.8, "upper_mark_eV": -2.1}}, "states_at_the_fermi_level_per_eV_per_atom": 0.36, "mean_states_per_eV_per_atom_in_ranges_from_the_fermi_level": {"−1.5 to 0 eV": 0.4, "−0.3 to 0 eV": 0.36, "0 to 0.3 eV": 0.37, "0 to 1.5 eV": 0.4}, "shares_at_the_fermi_level_percent": {"Ta 5d": 34, "Pd 4d": 19, "the rest": 48}, "states_at_the_fermi_level_per_eV_per_atom_of_its_element": {"Ta 5d": 1.22, "Pd 4d": 0.14}}, "structure": {"cell": {"a": 2.969, "c": 17.837}, "sites": [["Mg", "2g", 0, 0, 0.2061], ["Mg", "2g", 0, 0, 0.4022], ["Ta", "1a", 0, 0, 0], ["Pd", "1d", 0.5, 0.5, 0.5], ["Pd", "2h", 0.5, 0.5, 0.1045], ["Pd", "2h", 0.5, 0.5, 0.3041]], "relaxed_in": "r²SCAN", "starting_structure": "a calculated one from the Alexandria database"}, "ground_state": {"method": "r²SCAN", "program": "our DFT code", "energy_above_hull_meV_per_atom": 40, "magnetic_order": "none"}, "notes_on_the_results": {"notes": ["Within 1.5 eV of the Fermi level the density of states, per eV and atom and averaged over about 0.1 eV, is highest (0.48) at +0.75 eV. Within 1.5 eV of the Fermi level it is lowest (0.34) at +1.20 eV.", "The rest of the states lies in shells that aren't named, such as most elements' outer s, or in no orbital, as between the atoms. At the Fermi level it is so large that the named shells are a poor description. Most metals' empty p shells aren't projected on, so their neighbours' counts and shares take in part of that weight."]}, "run_times": {"this_property": ["Our DFT code, r²SCAN single point with density of states (10 atoms, 432 k-points, 1,936-point k-mesh for the density of states): 18 s on 16 vCPUs (AMD EPYC)."]}}